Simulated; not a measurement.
{"material": "amorphous SiO₂/largely crystalline HfO₂ with an oxide layer of 50% Ca and 50% Po", "family": "dipole layers between amorphous silica and largely crystalline hafnia", "design": {"dopant": "Ca", "codopant": "Po", "share": 50}, "added_cations_1e14_per_cm2": {"Ca": 3.63, "Po": 3.63}, "method": "Learned potentials made this structure. NEP89 quenched the two films, and PET-MAD relaxed them, and then, with every mass set to 25 u, melted the middle of the stack at 5000 K, held it at 3200 K for 4.5 ps, cooled it to 1400 K in 9 ps and then to 100 K, and relaxed it. r²SCAN at 500 eV (PAW, Γ point, dipole correction) then relaxed it for up to 12 steps, towards 0.12 eV/Å. Atoms tagged 0 stayed where the potentials put them, and those tagged 2 moved as one body. The undoped stacks' and crystalline oxides' values were calculated beforehand in the DFT code, with the same PAW files. A threshold shift is the vacuum step of a blank, which is the same stack with a layer of HfO₂, less this stack's.", "check_against_measurements": "This method missed its check: for six elements, differences between mean shifts were 0.32 V off, where 0.25 was allowed and predicting no change gives 0.44. That supports a large change's direction, and not its size. The other quantities are unchecked. No measured shift was compared for Ca. No measured shift was compared for Po.", "limits": "There is no silicon channel, gate metal or fixed charge, and the layer was put at the interface by hand. The potentials have no explicit long-range electrostatics. PET-MAD's energies favour large dipoles more than r²SCAN's do, so it probably exaggerates differences between layers. The slab's free faces can set its gap. The melt's height is fixed by an assumed volume for each oxide, which the added thickness mostly repeats.", "note": "This is one small glass. Its step scatters from glass to glass by 0.6 to 1.2 V, depending on the layer, so only the mean of many is a prediction. A state's shares are as the DFT code divides it among the atoms, and another division would give other shares.", "zero_of_the_shifts": "The blank only adds HfO₂ to HfO₂, which should shift nothing, yet its vacuum step lies 0.26 ± 0.05 V from that of the stack with no layer, for an unknown cause. So the zero of these shifts is unsure by about that much, and those from the blank were mostly more negative than the measured ones.", "threshold_shift_of_all_cells_V": {"mean": -0.968, "standard_error": 0.074, "cells": 127, "mean_from_the_stack_with_no_layer": -0.707}, "r2SCAN": {"vacuum_step_hafnia_less_silica_eV": -1.143, "slab_gap_eV": 3.512, "highest_filled_state_shares": {"O": 0.95, "Si": 0.01, "Hf": 0.03, "Po": 0.01, "Ca": 0.0}, "lowest_empty_state_shares": {"O": 0.45, "Si": 0.01, "Hf": 0.05, "Po": 0.33, "Ca": 0.16}, "threshold_shift_V": -0.802, "largest_force_left_eV_per_angstrom": 0.052, "dopants": {"Ca": {"effective_coordination_number": 4.86, "oxygen_bond_angstrom": 2.329, "share_of_its_oxygens_on_Si": 0.6, "share_of_its_oxygens_on_Hf": 0.55}, "Po": {"effective_coordination_number": 4.69, "oxygen_bond_angstrom": 2.153, "share_of_its_oxygens_on_Si": 0.5, "share_of_its_oxygens_on_Hf": 0.65}}, "Si_O_Si_bridges": 39, "oxygens_on_one_Si": 19, "O_O_bonds": 0}, "structure_from_the_learned_potentials": {"cell_angstrom": [10.5, 10.5, 29.0], "elements": "O O O O O Si Si O Si Si Si Si O O O O O O Si O O O Si O Si Si O Si Si O O O O O O Si O O O O Si O O O O Si Si Si O O O Si Si Si O O O O O O O Si O O O Si O O Si Si O O Hf Hf O Hf Hf O Hf O O O O O Hf O O O O Hf O O Hf Hf Hf Hf Hf O Hf O O Hf Hf O O O O O O O O Hf O O Hf O Hf O O O O O Hf O O Hf O O O O O Hf O O O O Hf O Hf O O O Hf O Po O O Po O Po O Ca Ca Ca O Po O O Ca O O O O O", "tags": "11100010101011010011110001001100010111001110101101010011110111000111000021212112221112111112212111112221211122222222222121111112212221112112122211111111111111111111", "positions_angstrom": [[7.417, 0.857, 9.408], [1.229, 7.9, 9.587], [1.031, 10.191, 11.333], [3.056, 2.138, 5.201], [9.836, 2.84, 7.493], [6.588, 8.017, 8.45], [0.452, 0.146, 15.697], [6.633, 6.939, 7.246], [2.76, 8.232, 9.248], [5.746, 5.693, 6.758], [6.112, 2.726, 12.957], [9.728, 3.36, 5.939], [1.046, 9.441, 14.759], [2.969, 2.926, 14.276], [7.892, 8.933, 8.296], [2.13, 2.132, 11.811], [4.562, 0.267, 6.368], [6.863, 2.815, 7.433], [5.23, 8.856, 10.917], [8.721, 3.271, 14.817], [9.098, 9.656, 10.412], [6.325, 7.838, 10.059], [1.737, 2.535, 6.034], [1.404, 1.349, 7.11], [3.181, 6.99, 6.614], [0.393, 6.489, 9.842], [0.522, 5.616, 8.442], [4.098, 9.515, 7.234], [9.932, 10.137, 11.736], [3.625, 0.602, 13.486], [2.936, 9.624, 8.386], [5.341, 8.984, 8.124], [10.031, 4.957, 6.064], [5.339, 10.486, 10.624], [1.696, 6.51, 6.212], [0.941, 1.332, 11.11], [3.742, 8.342, 10.547], [1.668, 7.658, 12.994], [3.284, 7.019, 8.248], [5.412, 4.876, 8.119], [3.313, 2.081, 12.937], [0.673, 1.733, 9.573], [6.306, 1.76, 14.241], [1.871, 3.975, 6.803], [6.641, 4.218, 13.268], [6.883, 3.196, 5.839], [1.837, 6.084, 12.524], [0.092, 2.837, 20.051], [3.531, 8.483, 6.112], [3.375, 5.64, 12.813], [0.426, 2.668, 5.078], [2.11, 8.296, 14.424], [5.512, 3.273, 8.234], [0.095, 1.511, 8.066], [9.422, 6.725, 10.363], [9.134, 9.496, 12.944], [1.271, 5.771, 11.06], [1.149, 5.204, 13.786], [6.562, 4.777, 5.709], [4.63, 2.763, 12.295], [9.934, 1.334, 11.861], [8.467, 10.218, 9.024], [9.449, 0.382, 7.968], [4.343, 6.039, 6.033], [8.344, 2.953, 5.231], [6.251, 1.327, 10.402], [5.523, 2.6, 9.698], [3.667, 8.832, 14.58], [0.892, 5.282, 6.904], [4.426, 1.811, 5.992], [4.299, 2.592, 7.415], [5.72, 2.302, 5.143], [7.398, 1.798, 23.492], [3.991, 2.79, 19.812], [2.145, 0.654, 23.911], [0.289, 8.066, 19.827], [3.897, 1.805, 23.491], [6.046, 8.236, 15.459], [9.131, 0.263, 18.407], [2.142, 5.908, 23.919], [0.394, 3.058, 21.912], [9.145, 8.348, 23.86], [5.616, 6.754, 19.956], [0.308, 9.54, 18.458], [4.266, 8.169, 16.572], [5.65, 0.654, 23.914], [2.446, 4.257, 20.256], [9.258, 4.971, 16.593], [3.818, 1.124, 18.514], [7.383, 2.688, 19.848], [9.505, 10.079, 16.259], [0.392, 5.583, 22.104], [3.893, 7.058, 23.489], [2.012, 0.14, 18.669], [9.146, 9.716, 22.382], [5.735, 5.266, 18.397], [7.276, 8.035, 19.706], [6.03, 4.729, 16.24], [10.326, 3.195, 16.172], [0.271, 6.6, 18.291], [9.143, 5.906, 23.922], [0.394, 1.801, 23.492], [5.646, 9.719, 22.386], [5.615, 4.129, 20.225], [5.645, 5.91, 23.918], [2.216, 6.951, 19.874], [5.632, 9.493, 20.283], [5.667, 1.603, 20.061], [7.397, 0.333, 22.094], [5.644, 3.096, 23.866], [9.146, 3.093, 23.874], [2.144, 9.722, 22.382], [2.142, 8.349, 23.855], [0.394, 8.309, 21.902], [7.396, 7.055, 23.491], [0.394, 0.336, 22.096], [9.144, 4.465, 22.399], [7.404, 3.056, 21.913], [5.641, 8.35, 23.861], [4.214, 3.786, 18.089], [3.896, 8.31, 21.902], [7.461, 4.101, 18.476], [9.089, 5.386, 18.655], [0.32, 3.947, 18.708], [7.654, 9.388, 18.173], [5.72, 0.137, 18.467], [4.15, 6.489, 17.744], [7.4, 8.305, 21.904], [3.894, 5.582, 22.106], [3.052, 8.977, 18.001], [3.898, 0.336, 22.098], [5.645, 4.47, 22.396], [2.147, 3.096, 23.866], [1.707, 3.916, 16.298], [9.228, 4.105, 20.365], [9.326, 1.739, 19.971], [0.393, 7.057, 23.488], [4.927, 0.029, 16.335], [4.001, 8.044, 19.695], [9.144, 0.649, 23.912], [9.034, 6.934, 20.04], [7.397, 5.582, 22.105], [2.142, 4.469, 22.395], [3.897, 3.058, 21.909], [2.93, 4.985, 14.832], [2.366, 7.162, 15.603], [9.891, 1.87, 17.453], [7.611, 4.947, 15.055], [6.953, 1.888, 11.776], [2.03, 5.345, 18.495], [1.43, 1.848, 19.728], [8.648, 1.267, 13.834], [8.089, 8.214, 16.378], [8.066, 7.758, 11.665], [7.323, 1.335, 18.255], [5.36, 10.045, 14.252], [5.435, 8.582, 18.175], [5.824, 8.598, 12.379], [3.534, 1.973, 16.327], [9.087, 9.476, 20.265], [1.697, 0.582, 16.684], [2.198, 9.46, 20.323], [7.464, 6.632, 18.055], [0.148, 1.522, 14.862]]}, "structure_after_r2SCAN": {"cell_angstrom": [10.5, 10.5, 29.0], "elements": "O O O O O Si Si O Si Si Si Si O O O O O O Si O O O Si O Si Si O Si Si O O O O O O Si O O O O Si O O O O Si Si Si O O O Si Si Si O O O O O O O Si O O O Si O O Si Si O O Hf Hf O Hf Hf O Hf O O O O O Hf O O O O Hf O O Hf Hf Hf Hf Hf O Hf O O Hf Hf O O O O O O O O Hf O O Hf O Hf O O O O O Hf O O Hf O O O O O Hf O O O O Hf O Hf O O O Hf O Po O O Po O Po O Ca Ca Ca O Po O O Ca O O O O O", "tags": "11100010101011010011110001001100010111001110101101010011110111000111000021212112221112111112212111112221211122222222222121111112212221112112122211111111111111111111", "positions_angstrom": [[7.458, 0.854, 9.451], [1.258, 7.844, 9.646], [0.991, 10.114, 11.305], [3.056, 2.138, 5.201], [9.836, 2.84, 7.493], [6.588, 8.017, 8.45], [-0.032, -0.363, 15.87], [6.633, 6.939, 7.246], [2.767, 8.224, 9.257], [5.746, 5.693, 6.758], [5.871, 2.346, 13.023], [9.728, 3.36, 5.939], [0.502, 8.897, 14.935], [2.894, 2.506, 14.403], [7.892, 8.933, 8.296], [1.92, 2.047, 11.94], [4.562, 0.267, 6.368], [6.863, 2.815, 7.433], [5.233, 8.841, 10.935], [8.298, 2.787, 15.029], [9.097, 9.541, 10.365], [6.323, 7.821, 10.058], [1.737, 2.535, 6.034], [1.404, 1.349, 7.11], [3.181, 6.99, 6.614], [0.439, 6.42, 9.874], [0.522, 5.616, 8.442], [4.098, 9.515, 7.234], [9.902, 9.984, 11.703], [3.346, 0.184, 13.376], [2.936, 9.624, 8.386], [5.341, 8.984, 8.124], [10.031, 4.957, 6.064], [5.341, 10.449, 10.583], [1.696, 6.51, 6.212], [0.815, 1.254, 11.12], [3.749, 8.321, 10.554], [1.43, 7.322, 13.078], [3.284, 7.019, 8.248], [5.412, 4.876, 8.119], [3.119, 1.726, 12.996], [0.623, 1.718, 9.592], [6.064, 1.183, 14.137], [1.871, 3.975, 6.803], [6.242, 3.82, 13.541], [6.883, 3.196, 5.839], [1.728, 5.78, 12.561], [-0.331, 2.312, 20.192], [3.531, 8.483, 6.112], [3.229, 5.364, 13.024], [0.426, 2.668, 5.078], [1.689, 7.892, 14.576], [5.512, 3.273, 8.234], [0.095, 1.511, 8.066], [9.48, 6.639, 10.437], [9.096, 9.299, 12.875], [1.334, 5.606, 11.017], [0.909, 4.786, 13.662], [6.562, 4.777, 5.709], [4.432, 2.357, 12.297], [9.809, 1.177, 11.843], [8.479, 10.204, 9.026], [9.449, 0.382, 7.968], [4.343, 6.039, 6.033], [8.344, 2.953, 5.231], [6.24, 1.298, 10.393], [5.537, 2.59, 9.697], [3.132, 8.611, 14.888], [0.892, 5.282, 6.904], [4.426, 1.811, 5.992], [4.299, 2.592, 7.415], [5.72, 2.302, 5.143], [6.963, 1.259, 23.645], [3.519, 2.238, 19.986], [1.71, 0.116, 24.064], [-0.137, 7.528, 19.985], [3.463, 1.266, 23.644], [5.546, 7.773, 15.588], [8.689, -0.279, 18.593], [1.708, 5.369, 24.072], [-0.04, 2.519, 22.066], [8.71, 7.809, 24.013], [5.131, 6.242, 20.043], [-0.13, 8.993, 18.616], [3.8, 7.604, 16.699], [5.215, 0.115, 24.067], [1.976, 3.737, 20.402], [8.858, 4.46, 16.795], [3.359, 0.587, 18.68], [6.944, 2.158, 20.011], [9.039, 9.548, 16.453], [-0.042, 5.044, 22.257], [3.458, 6.519, 23.642], [1.562, -0.394, 18.788], [8.711, 9.177, 22.535], [5.281, 4.724, 18.542], [6.82, 7.507, 19.872], [5.62, 4.161, 16.423], [9.9, 2.67, 16.396], [-0.143, 6.057, 18.485], [8.708, 5.367, 24.075], [-0.04, 1.262, 23.645], [5.212, 9.18, 22.539], [5.153, 3.592, 20.371], [5.21, 5.371, 24.071], [1.825, 6.412, 20.008], [5.202, 8.958, 20.426], [5.225, 1.08, 20.186], [6.963, -0.206, 22.247], [5.21, 2.557, 24.019], [8.711, 2.554, 24.027], [1.71, 9.183, 22.536], [1.707, 7.81, 24.008], [-0.04, 7.77, 22.055], [6.961, 6.516, 23.644], [-0.04, -0.203, 22.249], [8.71, 3.926, 22.552], [6.97, 2.517, 22.066], [5.207, 7.812, 24.014], [3.698, 3.261, 18.264], [3.461, 7.771, 22.056], [7.025, 3.588, 18.657], [8.657, 4.874, 18.829], [-0.112, 3.392, 18.806], [7.172, 8.877, 18.361], [5.295, -0.341, 18.573], [3.704, 5.883, 17.742], [6.965, 7.766, 22.057], [3.459, 5.043, 22.259], [2.567, 8.43, 18.113], [3.464, -0.203, 22.251], [5.21, 3.931, 22.549], [1.712, 2.557, 24.019], [1.276, 3.429, 16.32], [8.831, 3.58, 20.511], [8.902, 1.213, 20.133], [-0.041, 6.518, 23.641], [4.668, -0.17, 16.48], [3.538, 7.585, 19.859], [8.709, 0.11, 24.065], [8.583, 6.414, 20.204], [6.962, 5.043, 22.258], [1.708, 3.93, 22.548], [3.462, 2.519, 22.062], [2.536, 4.554, 14.91], [1.954, 6.669, 15.658], [9.537, 1.282, 17.636], [7.208, 4.466, 15.293], [6.878, 1.82, 11.81], [1.616, 4.813, 18.646], [1.021, 1.329, 19.883], [8.39, 0.945, 13.729], [7.56, 7.743, 16.554], [8.031, 7.63, 11.652], [6.926, 0.83, 18.42], [4.931, 9.682, 14.447], [4.926, 8.112, 18.276], [5.803, 8.591, 12.407], [3.061, 1.589, 16.554], [8.66, 8.942, 20.416], [1.264, 0.06, 16.806], [1.778, 8.937, 20.459], [7.016, 6.118, 18.195], [-0.294, 1.019, 15.031]]}, "run_times": ["melt and quench of 2 cells with the learned potential PET-MAD, 64 runs (164 atoms): 1,978 to 8,835 s each on 4 vCPUs (AMD EPYC, Intel Xeon).", "r²SCAN relaxation, 127 runs (164 atoms): 495 to 2,556 s each on 16 vCPUs (AMD EPYC, Intel Xeon).", "HSE06 single point, 4 runs (164 atoms): 1,406 to 2,789 s each on 16 vCPUs (Intel Xeon)."]}